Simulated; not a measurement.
{"formula": "AuSb2Xe2F12", "space_group": "P-1", "property": "Bader charges", "method": {"name": "r²SCAN+rVV10, with Bader's analysis of the density", "program": "our DFT code", "known_error": "In our tests on over 100 crystals, our DFT code's and VASP's mean charges of an element differed by 0.01 e in the median, and by about 0.3 e at most, in perchlorates, where our DFT code's match a calculation with all the electrons."}, "notes": ["A Bader charge is not an oxidation state: in a salt it's usually smaller, and in an alloy it also counts how the atoms share the space.", "Our own script averages the atoms' charges, and gives any maximum of the density on a bond between two like atoms of a non-metal or metalloid to those atoms.", "The values leave out spin–orbit coupling.", "The remaining notes are on the crystal's structure and ground state.", "Without a U, the gap in r²SCAN+rVV10 of a compound with moments on an open d shell can be several times too narrow.", "r²SCAN+rVV10 can choose the wrong magnetic order, or give one to a crystal that really has none."], "caution": "The crystal's structure or ground state is in some doubt; see the notes after the results.", "values": {"mean_charges_e": {"Au": 0.93, "Sb": 3.38, "Xe": 0.37, "F": -0.7}, "mean_basin_volumes_Å3": {"Au": 19.8, "Sb": 8.3, "Xe": 38.7, "F": 15.3}}, "structure": {"cell": {"a": 5.111, "b": 7.622, "c": 7.81, "alpha": 93.03, "beta": 89.8, "gamma": 100.1}, "sites": [["Au", "1a", 0, 0, 0], ["Sb", "2i", 0.4495, 0.6965, 0.7503], ["Xe", "2i", 0.0561, 0.7994, 0.2724], ["F", "2i", 0.1405, 0.6531, 0.8851], ["F", "2i", 0.2215, 0.2347, 0.3573], ["F", "2i", 0.277, 0.5844, 0.5517], ["F", "2i", 0.3776, 0.1726, 0.0385], ["F", "2i", 0.3584, 0.9189, 0.7014], ["F", "2i", 0.4493, 0.5132, 0.1804]], "relaxed_in": "r²SCAN+rVV10", "starting_structure": "a calculated one from the Materials Project"}, "ground_state": {"method": "r²SCAN+rVV10", "program": "our DFT code", "energy_above_hull_meV_per_atom": 0, "magnetic_order": "antiferromagnetic"}, "notes_on_the_results": {"notes": ["The remaining notes are on the crystal's structure and ground state.", "The crystal's relaxation moved far from the starting structure."]}, "run_times": {"this_property": ["Our DFT code, r²SCAN+rVV10 single point with Bader charges (34 atoms, 80 k-points, spin-polarised): 4.5 min on 16 vCPUs (Intel Xeon)."]}}